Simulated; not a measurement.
{"formula": "PtTe", "space_group": "R-3m", "property": "the elastic constants, and the bulk, shear and Young's moduli, in a hybrid", "method": {"name": "small strains in a hybrid, starting from the crystal as relaxed in B3LYP", "program": "dft", "run_in": "B3LYP", "as_run": ["The DFT code strained the relaxed crystal in B3LYP. Its stresses are corrected for a coarse k-mesh by runs of r²SCAN. r²SCAN has next to no gap there, so a second coarse mesh checks that correction. With unscreened exchange a metal's shear constants may be further off."], "by_quantity": ["bulk modulus: B3LYP, Hill's mean"], "in_general": "The crystal is strained slightly along each independent direction, in the hybrid that relaxed it and its own magnetic order. Each cell's atoms are relaxed on a coarse k-mesh, and r²SCAN's change of stress on a fine one corrects for that, except in a magnetic or correlated insulator, or where a strain nearly closes r²SCAN's gap. The moduli are Hill's means at 0 K. The DFT code relaxes the crystal and each strained cell's atoms, and gives the stresses. Our own scripts combine them and fit the constants.", "caveats": ["Those differ slightly, which adds to the error of any difference between the runs, and can by itself fail a check."]}, "caution": "Some of these results are doubtful; see the notes after them.", "structure": {"cell": {"a": 4.037, "c": 21.455}, "sites": [["Pt", "6c", 0, 0, 0.1315], ["Te", "6c", 0, 0, 0.4071]], "relaxed_in": "B3LYP", "starting_structure": "a measured one from the Crystallography Open Database"}, "values": {"bulk_modulus_in_GPa": 41, "shear_modulus_in_GPa": 18, "Young's_modulus_in_GPa": 47}, "notes_on_the_results": {"notes": ["The DFT code strained the relaxed crystal in B3LYP. Its stresses are corrected for a coarse k-mesh by runs of r²SCAN. r²SCAN has next to no gap there, so a second coarse mesh checks that correction. With unscreened exchange a metal's shear constants may be further off.", "Elastic constants in GPa (atoms relaxed under strains of about 2%, x along a and y in the plane of a and b): C₁₁ = 116, C₁₂ = 59.0, C₁₃ = 23.9, C₃₃ = 29.9, C₄₄ = 12.4, C₁₄ = 6.6.", "A polycrystal, by Hill's mean: bulk modulus 41.1 GPa, shear modulus 17.8 GPa, Young's modulus 46.7 GPa, Poisson's ratio 0.31. The crystal is so anisotropic that the mean is only a rough guide, since Reuss's and Voigt's bounds put the bulk modulus between 29.3 and 52.9 GPa and the shear modulus between 14.6 and 21.0 GPa.", "A strain moves atoms by up to 0.07 Å, so a constant may depend on the strain's size.", "With 392 k-points on the coarse mesh in place of 256, the bulk and shear moduli are 42.1 and 18.2 GPa, and single strains' stiffnesses move by up to 18%.", "Held at B3LYP's lattice and not its own, and with its atoms relaxed, r²SCAN gives a bulk modulus of 31.0 GPa and a shear modulus of 17.7 GPa."], "on_the_method": {"caveats": ["With 392 k-points on the coarse mesh in place of 256, the bulk and shear moduli are 42.1 and 18.2 GPa, and single strains' stiffnesses move by up to 18%."]}}, "run_times": {"this_calculation": ["r²SCAN relaxation in a fixed cell for the elastic constants, 5 runs (4 atoms, 18×18×18 k-mesh): from 39 s to 3.5 min (both of those: 5 steps) on 16 vCPUs (AMD EPYC), summing to 11 min.", "B3LYP relaxation in a fixed cell for the elastic constants, 4 runs (4 atoms, 256 k-points): from 3.0 min (4 steps) to 9.0 min (6 steps) on 16 vCPUs (AMD EPYC), summing to 24 min.", "r²SCAN single point for the elastic constants, 8 runs (4 atoms): from 8 s (256 k-points) to 11 s (392 k-points) on 4 vCPUs (AMD EPYC), summing to 77 s.", "r²SCAN single point for the elastic constants, 4 runs (4 atoms, 18×18×18 k-mesh): 19 to 61 s each on 16 vCPUs, summing to 2.1 min.", "B3LYP single point for the elastic constants, 4 runs (4 atoms, 392 k-points): 88 s to 3.9 min each on 16 vCPUs, summing to 11 min.", "Together these used 13 vCPU-hours."]}}